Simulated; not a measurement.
{"material": "amorphous As₁₉S₇₃Te₈", "nominal_atomic_percent": {"As": 19.0, "S": 73.0, "Te": 8.0}, "how_its_cells_were_made": "A learned potential (a NEP) cooled 6 melts of about 100 atoms (starting temperature 1200 K) at 0.7 K/ps, under 0.3 GPa, and another, PET-MAD, annealed them. VASP, in r²SCAN+rVV10 without spin, then relaxed each glass's atoms and volume at 0 K. The melts were cooled under a load, which was chosen to bring six trial glasses near their measured densities. So fast a quench leaves more disorder than a real glass has, and the composition may really crystallise or unmix.", "cell": "Number 5 of 6. One cell's values scatter about the glass's.", "atoms_in_the_cell": {"As": 18, "S": 71, "Te": 8}, "structure": {"method": "A learned potential's quench, last relaxed in r²SCAN+rVV10 by our DFT code.", "cubic_cell_side_angstrom": 13.868, "positions_angstrom": {"As": [[8.8, 5.08, 5.1], [7.14, 0.06, 12.74], [7.11, 3.81, 12.79], [13.85, 11.77, 4.75], [4.87, 7.38, 10.07], [2.11, 3.92, 5.08], [9.24, 6.59, 12.19], [9.54, 10.23, 11.25], [2.8, 10.62, 3.53], [10.58, 2.65, 6.04], [5.95, 12.34, 3.51], [7.65, 9.72, 3.97], [6.64, 8.81, 7.29], [12.36, 13.73, 1.56], [1.12, 12.32, 10.37], [11.95, 5.81, 2.96], [5.01, 1.26, 10.62], [0.44, 1.14, 3.91]], "S": [[5.2, 13.21, 11.86], [8.69, 5.32, 1.75], [4.29, 4.23, 11.15], [3.58, 11.7, 0.81], [12.59, 7.64, 11.88], [5.97, 1.74, 4.44], [6.33, 0.23, 8.68], [1.35, 10.07, 5.28], [3.86, 10.0, 13.58], [13.12, 3.68, 8.47], [2.08, 12.64, 13.58], [0.96, 13.67, 5.82], [10.32, 11.54, 7.19], [0.57, 1.79, 11.49], [11.62, 10.81, 11.94], [12.69, 9.42, 10.86], [0.57, 4.86, 11.84], [2.58, 0.02, 9.47], [3.48, 12.85, 7.9], [7.8, 6.56, 10.45], [3.4, 9.09, 10.2], [13.48, 5.33, 1.44], [6.21, 10.41, 2.33], [3.95, 1.45, 4.12], [10.23, 0.47, 1.06], [10.44, 10.43, 1.93], [1.65, 7.36, 7.39], [11.41, 0.64, 9.72], [3.16, 3.13, 3.21], [9.92, 8.45, 6.1], [11.14, 9.64, 7.28], [1.19, 12.14, 2.87], [6.14, 1.13, 0.62], [10.37, 6.43, 1.37], [9.76, 1.65, 8.92], [10.57, 1.34, 13.12], [9.38, 3.08, 4.17], [12.15, 0.41, 3.81], [6.51, 4.82, 5.4], [8.45, 10.82, 13.17], [9.32, 0.98, 7.06], [13.64, 12.08, 8.52], [1.62, 6.03, 4.4], [2.88, 6.94, 5.73], [3.21, 6.68, 0.88], [13.74, 13.75, 11.68], [9.68, 4.44, 7.09], [12.54, 7.91, 3.64], [1.22, 5.87, 10.24], [7.23, 1.99, 11.34], [0.63, 2.27, 8.21], [0.63, 11.2, 13.42], [5.34, 12.34, 8.56], [5.33, 7.05, 7.87], [6.22, 2.93, 6.12], [13.83, 3.15, 4.78], [8.86, 12.13, 10.2], [13.54, 1.7, 0.91], [11.18, 6.48, 10.91], [4.72, 6.47, 13.43], [8.58, 11.49, 8.27], [7.49, 2.63, 0.88], [3.89, 2.67, 12.39], [6.87, 8.42, 10.57], [8.58, 7.51, 7.32], [9.18, 9.43, 0.61], [6.01, 8.57, 5.13], [7.59, 11.8, 4.97], [6.31, 7.66, 0.2], [4.16, 11.83, 4.86], [9.28, 4.31, 12.3]], "Te": [[12.68, 9.48, 1.83], [6.87, 6.81, 2.36], [12.88, 0.34, 7.66], [2.53, 9.57, 7.99], [12.61, 3.32, 11.02], [11.91, 3.41, 0.37], [1.83, 8.71, 0.09], [2.91, 4.43, 9.17]]}}, "density": {"method": "The volume that VASP's r²SCAN+rVV10 gave after the learned potential's quench.", "known_error": "It was about 4% under the measured density in 32 chalcogenide glasses and films.", "g_per_cm3": 2.89}, "thermal_conductivity": {"method": "Calculated by the harmonic theory of Allen and Feldman, in r²SCAN+rVV10 without spin, by our plane-wave PAW DFT code. That relaxed the cell's atoms again at its volume, to 0.003 eV/Å, and found its force constants by perturbation theory, at 300 eV and Γ. They were interpolated to 4×4×4 wavevectors, with the long-ranged forces of the Born charges. A mode's diffusivity sums its couplings to the others by the heat flux, and we gave that sum's delta function a Gaussian's standard deviation of 0.57 meV, which is four spacings of the lower half of the modes. The modes have Bose–Einstein statistics, and the structure is frozen at every temperature. Anharmonicity, the long free paths of sound waves, any electrons' heat and a film's interfaces are left out.", "known_error": "It usually reads low, and it failed its check on changes. For about 35 chalcogenide glasses and films at room temperature, it gave a median of about 0.75 of the measured value, and 0.6 to 1.15 for eight in ten. Most bulk selenides read about 0.7, as did Ge₂Sb₂Te₅, the best-measured film, while one laboratory's films and two Te-rich glasses mostly read high. It followed the changes among bulk Ge–Ga–Se glasses, but among like tellurides it did worse than assuming none. Other temperatures are unchecked, and many such glasses soften or crystallise below 600 K.", "at_300_k_w_per_m_k": 0.148, "along_x_y_and_z_at_300_k_w_per_m_k": [0.157, 0.146, 0.141], "by_temperature_w_per_m_k": {"100 K": 0.128, "150 K": 0.139, "200 K": 0.144, "250 K": 0.146, "300 K": 0.148, "400 K": 0.15, "500 K": 0.15, "600 K": 0.151}}, "dielectric_response": {"method": "Perturbation theory in r²SCAN+rVV10 by our DFT code, on one shifted k-point, with the ions' part from the harmonic modes at Γ. One soft mode can dominate that part in a cell.", "known_error": "These weren't checked against measurements, and defect levels in a quenched cell's gap can inflate them. In 99 chalcogenide cells the electronic constant was a median 6% above that of a method in VASP, and the static one 9%.", "electronic_dielectric_constant": 6.4, "static_dielectric_constant": 10.3, "mean_born_charges_e": {"As": 1.99, "S": -0.67, "Te": 1.48}}, "run_times": ["r²SCAN+rVV10 relaxation, perturbation theory with a field and Allen–Feldman sums in our DFT code (97 atoms): 623 s on 16 vCPUs (AMD EPYC)."]}